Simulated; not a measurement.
{"film": "Ru", "face": "Ru(0001)", "precursor": "Ru(EtCp)(dmpd)", "co_reactants": ["N2H4"], "abbreviations": {"dmpd": "2,4-dimethylpentadienyl, C7H11", "Hdmpd": "2,4-dimethyl-1,3-pentadiene, C7H12", "EtCpH": "1-ethylcyclopentadiene, C7H10", "EtCp": "ethylcyclopentadienyl, C7H9"}, "about": "A calculated cycle of thermal atomic layer deposition (ALD), in growth on one face of the film itself, so it says nothing of nucleation on another material. Its values are calculated, and use a measurement only where they say so. The precursor and the process may never have been tried, and volatility wasn't calculated. * marks an adsorbed species, (g) a gas and (s) a solid. Formulas show which atoms are joined, and no multiple bonds.", "caveat": "In rev-vdW-DF2's tests of this slab with Cl, CO and an adatom, a finer k-mesh than the energies' moved an energy of adsorption by up to 0.01 eV (0.5%), a wider cell (where the site was the same) by 0.01 eV (0.6%), and more held layers by 0.07 eV (3.3%), where the percentages are of those energies' mean size.", "series": ["Thermal ALD on Ru(0001) with N2H4, in which the metal's precursor changes", "Thermal ALD on Ru(0001) from Ru(EtCp)(dmpd), in which the co-reactant changes", "Thermal ALD from Ru(EtCp)(dmpd) and N2H4, in which the film or its face changes"], "conditions": "Ru(EtCp)(dmpd) at 10 Pa for 2 s, then N2H4 at 100 Pa for 10 s, each followed by 5 s in vacuum.", "method": {"slab": "The slab was cut from the crystal at rev-vdW-DF2's lattice (a = 2.711, c = 4.276 Å), and is 6.4 Å thick, with its lowest 50% of atoms held.", "dft": "Plane-wave PAW DFT in our DFT code. Each adsorbed fragment and each step was calculated alone on a slab about 11 to 14 Å wide. Learned potentials proposed poses and paths, and rev-vdW-DF2 gave the structures and the adsorbates' harmonic vibrations. r²SCAN+rVV10, optB88-vdW and RPBE are single points on those. optB88-vdW is close kin to rev-vdW-DF2, so their agreement shows little. RPBE has no dispersion, and can leave a molecule unbound on those structures, which acts as a false barrier to its landing, so its kinetics means little for bulky precursors.", "network": "The steps were listed by rule: the loss of each ligand, the scissions of small fragments, chosen transfers of H and of ligands, and the ways to volatile products. A step outside that list may be faster. A metal complex or silane that any of our cycles doses is taken only in the pose in which it lands, even where a step makes it on the face. Some have a form that is lower by 0.2 to about 2 eV, so such a step can be far too slow. A larger ligand breaks down only by the one or two routes that a rough search with the learned potential PET-MAD found easiest, and takes H in one order. That choice matters: for one Ru precursor, adding other cycles' carbon fragments cut the growth 7 to 600 times, and the precursor's own deposition thousands of times.", "rates": "Harmonic transition-state theory, on the adsorbates' own modes less a saddle's lowest, with those under 50 cm⁻¹ raised to that, and ideal gases with their full entropy. There's no tunnelling, and equivalent paths count once. Diffusion and a molecule's landing in its adsorbed state are assumed to have no barrier. An atom joins or leaves a solid, with no barrier, as a bare adatom. On a flat face a lone one usually lies well above the solid, so the last ligand may leave more easily at a real step or island. A metal atom can also do so with one of the face's O, as at a kink, and in a further run with one halogen. Either can give etching, which may or may not be real. Where DFT's layers of a compound film's own elements, or of Al or Zn, gather into islands, atoms also pass straight between those and the solids, which can speed etching as well as growth, though a step's values are a lone adatom's. Other atoms first have to leave theirs.", "simulation": "Our own mean-field rate equations, with 15 sites a nm² and nothing fitted to measurements, ran from the clean face for up to 100 cycles. Residues can go on building up for thousands, so even a growth that isn't marked as still changing may later fall, or stop. By-products never return, one with a metal, Si or B but no C or H leaves no faster than its vapour pressure in that functional allows (where it isn't also a reactant, and the calculated solids and 100 Pa of O2 can make it up; RPBE's is often many powers of ten above the others', and can give false etching), and the face keeps its structure. In a cycle, residues stay on top and block the face, and a solid that their chemical potentials favour is only noted. The precursor was also run by itself, on the steps that all its cycles on this face share, and once more with its metal's carbides, nitrides, oxides and phosphides free to grow and one atomic layer of the film within reach. Any carbon of its own can also become graphite, with no barrier, in a third such run, and in no other. In those three its own O, and its N except on a nitride, are crowded as its other fragments are. No other solid has a surface of its own, so the model can miss the growth of an oxide that ends a real window. The cycles ended sooner only where they repeated exactly, or were very slow to integrate. Any others are marked as still changing if their deposit varied by over 5% plus 0.005 atoms a nm² in the last 30, unless they swing. A swing's mean can depend on the time steps. Bare foreign adatoms that are under 1e-20 a site name no solid, unless the face also holds islands of them, or bare carbon chains.", "crowding": "A fragment's binding weakens as in DFT's layers of it, or of one with the same two or more atoms other than H, and steeply beyond the densest, which a small cell can make too sharp for a large ligand. Any other, and NH3, is raised by the layer's spreading pressure times its van der Waals footprint, and if it's volatile by at most its binding. Any attraction in DFT's layers is left out, unless single atoms gather into islands. A gas with a calculated vapour pressure counts as volatile above 1e-4 Pa, a sharp switch that can itself start or stop the growth. Only this cycle's own layers lend their curves, so another cycle on this face may crowd the same fragment differently. A molecule that may lie on top of the layer takes almost no room, so one that evaporates slowly can pile up past a layer. A metal complex's saddle is raised as its reactants are, and any other by the mean of its two sides. There are no hydrogen bonds between unlike species, so NH3 and H2O are hindered too much. In 5678 of our rev-vdW-DF2 calculations of a fragment or a saddle in a layer of another, made after this rule was chosen, the mean rise was 0.52 eV, and 0.80 eV by this rule, whose mean error was 0.50 eV (77% of the rises' mean size). 40% of those layers were of O, CO, Cl or F, and 75% on pure metals. A full layer can jam, since a step's products need their whole size in it, which can give a false lack of growth. Growth can be very sensitive to those sizes: making one residue 7% smaller cut one cycle's a hundredfold, and giving fragments that differ only in H their own sizes, in place of one, moved some onsets by over 200 K, in several functionals alike. The model also assumes that H crowds only H, that bare metal atoms crowd only each other, that a co-reactant's own O, N, halogen, Si, B, Al or Zn species crowd only each other (but for O beside a halide or oxide precursor), and that all the rest crowd each other. In DFT's layers those groups do crowd each other. The assumption stands in for a real layer's defects and for reactions on top of it, so the groups' amounts can add up to more than a real face holds. One further run has a single group. Where a layer was calculated in two cells, and its lone fragment binds more strongly in the wider one than in the narrower, that gain is left out, as is any smaller repulsion."}, "checks_against_measurements": ["This model missed our pass mark against published processes (70% of each outcome right, and temperatures within 50 K, better than guessing their median and 75% in order). So did an earlier version, whose cases guided its changes. It ran at its own doses, on flat faces, and is fitted to no case, but wasn't built blind to any. Growth counted, self-limited or not, at any temperature that the paper tried, unless one foreign solid stayed favoured. The figures are rev-vdW-DF2's. Its new cases are too few for a pass. Of 6 processes that grew the metal, it grew it in 3, but all of those are just old cases with one more dose. In 6 that grew an oxide or a nitride, it grew no metal, but nothing else either. For 7 precursors, its temperatures of decomposition were a mean 219 K from the published ones (42% of the absolute temperature; +162 K with its sign), or 120 K (23%; +40 K) if their carbon can become graphite, against 85 K for guessing their median. Many of the published ones are only upper bounds, and one is disputed. On the old cases, which are no test of the changes, it grew the metal in 19 of the 24 that did (RPBE in 4, and rev-vdW-DF2 in 2 if every adsorbate crowds every other), and wrongly in 3 of the 11 that didn't. It was off by 78 K (16%; +58 K) in 18 lowest reported temperatures of growth, against 47 K for guessing, and by 267 K (50%; +255 K) in 8 of decomposition, or 126 K (24%; +37 K) with graphite, against 86 K. Temperatures outside 50 to 650 °C count as those ends, and without graphite 9 of the 15 precursors didn't decompose below 650 °C. Most of the processes that grew the metal burn the ligands of Ru, Rh or Ir, and none confirms the model's growth from a chloride, or of a silicide or an aluminide.", "Against the tabulated enthalpies of 26 whole reactions of 12 precursors (halides, carbonyls and RuO₄), for each molecule of precursor, the mean absolute error was 1.57 eV (47% of the mean size) in rev-vdW-DF2, 1.59 (47%) in r²SCAN+rVV10, 1.94 (57%) in optB88-vdW and 1.76 (52%) in RPBE. Every one was too far uphill in every method, so the methods' spread doesn't show this error. VASP repeated three of them in all but RPBE, and was a further 0.05 to 0.36 eV uphill (2% to 13% of the error). In rev-vdW-DF2, 93 differences between them of over 0.3 eV (5.1 on average) were 15% off, and 95% had the right sign. So rev-vdW-DF2 missed our pass mark (0.5 eV and 15%). For 3 that burn two precursors' ligands, the mean absolute error was 5.53 eV (8.9% of the mean size) in rev-vdW-DF2, 4.46 (7.1%) in r²SCAN+rVV10, 5.67 (9.1%) in optB88-vdW and 4.88 (7.8%) in RPBE. So rev-vdW-DF2 missed our pass mark (the same).", "Against 15 barriers of small molecules on Ru, Rh, Ir and NiAl, derived from measurements (three are those of functionals that match molecular beams, one of them RPBE), the mean absolute error was 0.41 eV (46% of the mean size) in rev-vdW-DF2, 0.50 (55%) in r²SCAN+rVV10, 0.35 (39%) in optB88-vdW and 0.16 (18%) in RPBE. On average rev-vdW-DF2 put the 7 from the gas 0.56 eV (77%) too low, the 5 splittings on the surface 0.29 eV (31%) too low and the 3 recombinations 0.28 eV (22%) too high. In rev-vdW-DF2, 29 differences between them of over 0.2 eV (0.87 on average) were 58% off, and 86% had the right sign. So rev-vdW-DF2 missed our pass mark (0.2 eV and 25%, with differences under 50% off and 85% right in sign). RPBE met it. Trends between faces are barely tested. No measured case had a halogen, a precursor or a large ligand, or was on Mo or a silicide.", "Against 9 binding energies of H, O and small molecules on Ru, Rh and Ir, derived from measurements, the mean absolute error was 0.33 eV (29% of the mean size) in rev-vdW-DF2, 0.49 (43%) in r²SCAN+rVV10, 0.33 (29%) in optB88-vdW and 0.29 (25%) in RPBE. In rev-vdW-DF2, all of them were too strong. RPBE's error is mostly that of NH₃ and two alkanes, which it binds too weakly or not at all. In rev-vdW-DF2, 7 differences between them of over 0.2 eV (0.61 on average) were 25% off, and 100% had the right sign. So rev-vdW-DF2 missed our pass mark (0.2 eV and 25%, with differences under 50% off and 85% right in sign). Trends between faces are barely tested. No measured case had a halogen, a precursor or a large ligand, or was on Mo or a compound."], "this_network": {"fragments": 90, "steps": {"with a saddle": 116, "with an estimated top": 3}, "layers": 13}, "how_steps_are_given": "Each functional's list is the reaction energy and the barrier (electronic, in eV), and log10 of the rate constant per second at 200, 300 and 400 °C. All are for the bare face, and count from reactants that lie apart, so crowding changes them. A rate is the constant times each reactant's coverage, and a landing's is for one site at its dose's pressure. The bonds and the prefactor are rev-vdW-DF2's, and the prefactor goes with the electronic barrier at 300 °C. The lists of fastest steps rank only scissions, chosen transfers and desorption, and not additions or most other reverse steps, which may be faster.", "cycle": {"simulation": "rev-vdW-DF2's at 425 °C", "outcome": "self-limited growth", "its last cycle's balance for each Ru atom, to two figures, without traces but with side reactions, which an endless supply of gas can make huge": "Ru(EtCp)(dmpd)(g) + 210 N2H4(g) → Ru(s) + 16 NHNH(g) + 14 HCN(g) + 410 H2(g) + 190 N2(g)", "route": "One closed route along that cycle's net flows, for one unit of Ru. Others run beside it, so its net reaction needn't be the balance.", "net": {"reaction": "Ru(EtCp)(dmpd)(g) + 7 N2H4(g) → Ru(s) + 14 HCN(g) + 17 H2(g)", "electronic energy, and free energy at 200, 300 and 400 °C with each gas at 1 bar, in eV": {"rev-vdW-DF2": [17.54, -2.52, -5.73, -9.0], "r²SCAN+rVV10": [20.06, 0.01, -3.21, -6.48], "optB88-vdW": [16.09, -3.97, -7.19, -10.45], "RPBE": [14.58, -5.48, -8.69, -11.96]}, "agreement": "The functionals agree on the sign at 300 °C, where they differ by up to 5.48 eV, or 88% of its mean size.", "by_other_methods": {"about": "Enthalpy at 298 K, partly from measurement. The gases and the solid's free atoms are in each method, in Gaussians, with rev-vdW-DF2's vibrations. The atoms condense by their elements' measured enthalpies of sublimation (CRC Handbook, 2000), and a compound forms from its elements in rev-vdW-DF2. It has no spin–orbit coupling, whose lowering of a heavy atom would put deposition further downhill. No rate or simulation uses it. Against the tabulated enthalpies of 12 reductions of gaseous halides and oxides by H₂, the mean absolute error was 0.46 eV (20% of the mean size) in ωB97M-V, 0.55 (23%) in ωB97M(2) and 0.35 (15%) in CCSD(T). So ωB97M-V missed our pass mark (0.5 eV and 15%). On the 26 reactions by which the slabs' methods were checked, the mean absolute error was 0.72 eV (21% of the mean size) in ωB97M-V, 0.85 (25%) in ωB97M(2) and 0.32 (9.4%) in CCSD(T). On the 3 that burn ligands, the mean absolute error was 1.68 eV (2.7% of the mean size) in ωB97M-V, 1.68 (2.7%) in ωB97M(2) and 0.32 (2.1%) in CCSD(T) (on the 1 that gave a value). No scored case had Rh or Ir.", "enthalpy_at_25_°C_eV": {"CCSD(T)": 10.69, "ωB97M-V": 12.54, "ωB97M(2)": 11.87}}}, "doses": [{"dose": "Ru(EtCp)(dmpd)", "sum": "Ru(EtCp)(dmpd)(g) → Ru(s) + CCHCHC(C)CHC* + CCHCHC* + CCHC* + 7 H2(g)", "steps": [{"step": "Ru(EtCp)(dmpd)(g) → Ru(EtCp)(dmpd)*", "rev-vdW-DF2": [-1.49, 0.0, 3.7, 3.6, 3.6], "r²SCAN+rVV10": [-1.93, 0.0, 3.7, 3.6, 3.6], "optB88-vdW": [-1.49, 0.0, 3.7, 3.6, 3.6], "RPBE": [0.62, 0.62, -7.1, -5.9, -5.0]}, {"step": "Ru(EtCp)(dmpd)* → Ru(CH3C(CH)CHC(CH2)CH3)(EtCp)* + H*", "rev-vdW-DF2": [-2.95, 0.38, 10.8, 11.2, 11.5], "r²SCAN+rVV10": [-3.11, 0.36, 11.1, 11.4, 11.6], "optB88-vdW": [-2.75, 0.55, 9.0, 9.7, 10.2], "RPBE": [-1.98, 1.07, 3.5, 5.1, 6.3], "bonds_at_the_saddle": "C–H 1.45 Å", "log10_prefactor": 14.5}, {"step": "Ru(CH3C(CH)CHC(CH2)CH3)(EtCp)* → Ru(EtCp)* + CH3C(CH)CHC(CH2)CH3*", "rev-vdW-DF2": [-0.31, 0.37, 9.3, 9.9, 10.4], "r²SCAN+rVV10": [-0.4, 0.34, 9.7, 10.2, 10.6], "optB88-vdW": [-0.29, 0.43, 8.7, 9.4, 9.9], "RPBE": [-0.49, 0.33, 9.8, 10.3, 10.7], "bonds_at_the_saddle": "Ru–C 2.72 Å", "log10_prefactor": 13.2}, {"step": "Ru(EtCp)* → Ru(cyclo[C(CHCH3)CHCHCHCH])* + H*", "rev-vdW-DF2": [-0.16, 0.72, 6.3, 7.3, 8.1], "r²SCAN+rVV10": [-0.23, 0.71, 6.4, 7.4, 8.2], "optB88-vdW": [0.09, 0.83, 5.1, 6.3, 7.2], "RPBE": [0.87, 1.09, 2.3, 4.0, 5.3], "bonds_at_the_saddle": "C–H 1.62 Å", "log10_prefactor": 13.6}, {"step": "Ru(cyclo[C(CHCH3)CHCHCHCH])* → Ru* + cyclo[C(CHCH3)CHCHCHCH]*", "rev-vdW-DF2": [-0.47, 0.45, 7.8, 8.7, 9.4], "r²SCAN+rVV10": [-0.49, 0.44, 8.0, 8.9, 9.5], "optB88-vdW": [-0.51, 0.43, 8.1, 8.9, 9.6], "RPBE": [-0.56, 0.45, 7.9, 8.8, 9.4], "bonds_at_the_saddle": "Ru–C 2.54 Å", "log10_prefactor": 12.7}, {"step": "CH3C(CH)CHC(CH2)CH3* → CH3C(C)CHC(CH2)CH3* + H*", "rev-vdW-DF2": [-0.42, 0.18, 12.1, 12.3, 12.5], "r²SCAN+rVV10": [-0.47, 0.18, 12.1, 12.4, 12.5], "optB88-vdW": [-0.4, 0.21, 11.8, 12.1, 12.3], "RPBE": [-0.41, 0.2, 11.9, 12.2, 12.4], "bonds_at_the_saddle": "C–H 1.56 Å", "log10_prefactor": 13.9}, {"step": "CH3C(C)CHC(CH2)CH3* → CH3C(C)CHC(CH)CH3* + H*", "rev-vdW-DF2": [-0.51, 0.31, 10.9, 11.3, 11.6], "r²SCAN+rVV10": [-0.6, 0.26, 11.5, 11.8, 12.0], "optB88-vdW": [-0.42, 0.4, 10.0, 10.6, 11.0], "RPBE": [-0.48, 0.34, 10.6, 11.1, 11.4], "bonds_at_the_saddle": "C–H 1.48 Å", "log10_prefactor": 14.0}, {"step": "CH3C(C)CHC(CH)CH3* → CH3C(C)CHC(C)CH3* + H*", "rev-vdW-DF2": [-0.4, 0.16, 12.3, 12.5, 12.6], "r²SCAN+rVV10": [-0.44, 0.16, 12.4, 12.6, 12.7], "optB88-vdW": [-0.39, 0.19, 12.1, 12.3, 12.5], "RPBE": [-0.4, 0.17, 12.2, 12.4, 12.6], "bonds_at_the_saddle": "C–H 1.56 Å", "log10_prefactor": 13.9}, {"step": "cyclo[C(CHCH3)CHCHCHCH]* → cyclo[C(CHCH2)CHCHCHCH]* + H*", "rev-vdW-DF2": [-0.41, 0.56, 8.0, 8.8, 9.4], "r²SCAN+rVV10": [-0.52, 0.54, 8.2, 9.0, 9.6], "optB88-vdW": [-0.26, 0.66, 6.9, 7.9, 8.7], "RPBE": [-0.18, 0.69, 6.5, 7.6, 8.4], "bonds_at_the_saddle": "C–H 1.38 Å", "log10_prefactor": 13.7}, {"step": "cyclo[C(CHCH2)CHCHCHCH]* → cyclo[C(CHCH)CHCHCHCH]* + H*", "rev-vdW-DF2": [-0.18, 0.42, 9.8, 10.3, 10.7], "r²SCAN+rVV10": [-0.22, 0.42, 9.8, 10.4, 10.8], "optB88-vdW": [-0.1, 0.49, 9.0, 9.7, 10.2], "RPBE": [-0.09, 0.5, 8.9, 9.6, 10.1], "bonds_at_the_saddle": "C–H 1.59 Å", "log10_prefactor": 14.0}, {"step": "CH3C(C)CHC(C)CH3* → CH3C(C)CH* + CH3CC*", "rev-vdW-DF2": [0.49, 1.47, -1.6, 1.1, 2.9], "r²SCAN+rVV10": [0.43, 1.51, -2.0, 0.7, 2.6], "optB88-vdW": [0.57, 1.55, -2.4, 0.4, 2.4], "RPBE": [0.4, 1.47, -1.5, 1.1, 2.9], "bonds_at_the_saddle": "C–C 2.09 Å", "log10_prefactor": 14.0}, {"step": "cyclo[C(CHCH)CHCHCHCH]* → cyclo[C(CHC)CHCHCHCH]* + H*", "rev-vdW-DF2": [-0.24, 0.36, 10.5, 11.0, 11.4], "r²SCAN+rVV10": [-0.29, 0.35, 10.5, 11.0, 11.4], "optB88-vdW": [-0.18, 0.4, 10.0, 10.6, 11.0], "RPBE": [-0.21, 0.38, 10.2, 10.8, 11.2], "bonds_at_the_saddle": "C–H 1.61 Å", "log10_prefactor": 14.1}, {"step": "cyclo[C(CHC)CHCHCHCH]* → CHCHCHC(CH)CHC*", "rev-vdW-DF2": [0.29, 0.95, 3.1, 4.8, 6.0], "r²SCAN+rVV10": [0.22, 1.0, 2.5, 4.3, 5.5], "optB88-vdW": [0.44, 1.01, 2.5, 4.2, 5.5], "RPBE": [0.43, 1.0, 2.5, 4.3, 5.5], "bonds_at_the_saddle": "C–C 1.99 Å", "log10_prefactor": 13.1}, {"step": "CHCHCHC(CH)CHC* → CCHCHC(CH)CHC* + H*", "rev-vdW-DF2": [-0.34, 0.25, 11.5, 11.8, 12.1], "r²SCAN+rVV10": [-0.38, 0.25, 11.5, 11.8, 12.1], "optB88-vdW": [-0.31, 0.27, 11.2, 11.6, 11.9], "RPBE": [-0.33, 0.25, 11.4, 11.8, 12.0], "bonds_at_the_saddle": "C–H 1.60 Å", "log10_prefactor": 14.0}, {"step": "CCHCHC(CH)CHC* → CCHCHC(C)CHC* + H*", "rev-vdW-DF2": [-0.23, 0.34, 10.6, 11.2, 11.6], "r²SCAN+rVV10": [-0.27, 0.39, 10.1, 10.7, 11.2], "optB88-vdW": [-0.18, 0.29, 11.2, 11.6, 12.0], "RPBE": [-0.19, 0.18, 12.4, 12.6, 12.8], "bonds_at_the_saddle": "C–H 1.61 Å", "log10_prefactor": 14.2}, {"step": "CH3C(C)CH* → CH3C(C)C* + H*", "rev-vdW-DF2": [0.07, 0.63, 7.6, 8.6, 9.3], "r²SCAN+rVV10": [0.05, 0.65, 7.5, 8.5, 9.2], "optB88-vdW": [0.16, 0.71, 6.8, 7.9, 8.7], "RPBE": [0.14, 0.7, 6.9, 8.0, 8.7], "bonds_at_the_saddle": "C–H 1.66 Å", "log10_prefactor": 14.2}, {"step": "CH3C(C)C* → CH3CC* + C*", "rev-vdW-DF2": [-0.26, 0.82, 5.0, 6.5, 7.6], "r²SCAN+rVV10": [-0.4, 0.82, 5.1, 6.6, 7.6], "optB88-vdW": [-0.23, 0.82, 5.0, 6.5, 7.6], "RPBE": [-0.21, 0.84, 4.9, 6.4, 7.5], "bonds_at_the_saddle": "C–C 2.05 Å", "log10_prefactor": 13.8}, {"step": "CH3CC* → CH3C* + C*", "times": "2", "rev-vdW-DF2": [-0.33, 0.95, 3.1, 4.8, 6.0], "r²SCAN+rVV10": [-0.43, 0.98, 2.9, 4.6, 5.9], "optB88-vdW": [-0.35, 0.95, 3.2, 4.9, 6.1], "RPBE": [-0.28, 0.96, 3.0, 4.7, 5.9], "bonds_at_the_saddle": "C–C 2.07 Å", "log10_prefactor": 13.2}, {"step": "CH3C* → CH2C* + H*", "times": "2", "rev-vdW-DF2": [-0.1, 0.47, 8.3, 8.9, 9.4], "r²SCAN+rVV10": [-0.18, 0.42, 8.8, 9.3, 9.8], "optB88-vdW": [-0.01, 0.56, 7.3, 8.1, 8.7], "RPBE": [0.08, 0.64, 6.5, 7.5, 8.2], "bonds_at_the_saddle": "C–H 1.61 Å", "log10_prefactor": 13.1}, {"step": "CH2C* → CHC* + H*", "times": "2", "rev-vdW-DF2": [-0.1, 0.81, 6.2, 7.5, 8.4], "r²SCAN+rVV10": [-0.18, 0.77, 6.6, 7.8, 8.7], "optB88-vdW": [0.03, 0.94, 4.8, 6.3, 7.4], "RPBE": [0.05, 0.93, 4.9, 6.4, 7.4], "bonds_at_the_saddle": "C–H 1.48 Å", "log10_prefactor": 14.6}, {"step": "CHC* + C* → CCHC*", "times": "2", "rev-vdW-DF2": [0.33, 1.23, 0.0, 2.3, 3.9], "r²SCAN+rVV10": [0.47, 1.34, -1.1, 1.4, 3.1], "optB88-vdW": [0.3, 1.25, -0.1, 2.2, 3.8], "RPBE": [0.27, 1.23, 0.1, 2.3, 3.9], "bonds_at_the_saddle": "C–C 1.90 Å", "log10_prefactor": 13.1}, {"step": "CCHC* + H* → CHCHC*", "rev-vdW-DF2": [-0.09, 0.56, 7.3, 8.3, 9.1], "r²SCAN+rVV10": [-0.06, 0.6, 6.9, 8.0, 8.8], "optB88-vdW": [-0.17, 0.56, 7.3, 8.4, 9.1], "RPBE": [-0.14, 0.56, 7.3, 8.4, 9.1], "bonds_at_the_saddle": "C–H 1.67 Å", "log10_prefactor": 13.3}, {"step": "CHCHC* + C* → CCHCHC*", "rev-vdW-DF2": [-0.28, 1.02, 2.0, 3.9, 5.3], "r²SCAN+rVV10": [-0.14, 1.16, 0.5, 2.7, 4.2], "optB88-vdW": [-0.3, 1.04, 1.8, 3.8, 5.1], "RPBE": [-0.34, 1.01, 2.1, 4.0, 5.4], "bonds_at_the_saddle": "C–C 2.00 Å", "log10_prefactor": 12.9}, {"step": "2 H* → H2*, with no saddle by assumption", "times": "7", "note": "Many starts of H2* fell apart as they relaxed on the learned potential PET-MAD, so the simulation lets it split and rejoin with no saddle, beside any path that has one. DFT didn't test that.", "reaction_energy_eV": {"rev-vdW-DF2": 0.71, "r²SCAN+rVV10": 0.77, "optB88-vdW": 0.67, "RPBE": 0.66}}, {"step": "H2* → H2(g)", "times": "7", "rev-vdW-DF2": [0.52, 0.52, 9.1, 9.9, 10.5], "r²SCAN+rVV10": [0.69, 0.69, 7.3, 8.5, 9.3], "optB88-vdW": [0.44, 0.44, 9.9, 10.6, 11.1], "RPBE": [0.28, 0.28, 11.6, 12.0, 12.3], "log10_prefactor": 14.5}, {"step": "Ru* → Ru(s)", "reaction_energy_eV": {"rev-vdW-DF2": -1.34, "r²SCAN+rVV10": -1.37, "optB88-vdW": -1.26, "RPBE": -1.24}}]}, {"dose": "N2H4", "sum": "CCHCHC(C)CHC* + CCHCHC* + 7 N2H4(g) + CCHC* → 14 HCN(g) + 10 H2(g)", "steps": [{"step": "CCHCHC(C)CHC* → CCHCHCCHC* + C*", "rev-vdW-DF2": [-0.17, 0.99, 3.0, 4.8, 6.1], "r²SCAN+rVV10": [-0.28, 1.05, 2.4, 4.3, 5.7], "optB88-vdW": [-0.17, 0.9, 4.0, 5.6, 6.8], "RPBE": [-0.19, 0.83, 4.7, 6.3, 7.3], "bonds_at_the_saddle": "C–C 2.16 Å", "log10_prefactor": 13.5}, {"step": "CCHCHCCHC* → CCHCHC* + CHC*", "rev-vdW-DF2": [-0.03, 1.11, 2.3, 4.3, 5.7], "r²SCAN+rVV10": [-0.11, 1.12, 2.2, 4.2, 5.6], "optB88-vdW": [0.01, 1.16, 1.7, 3.8, 5.3], "RPBE": [-0.05, 1.13, 2.1, 4.1, 5.6], "bonds_at_the_saddle": "C–C 1.89 Å", "log10_prefactor": 14.0}, {"step": "CCHCHC* → CHCHC* + C*", "times": "2", "rev-vdW-DF2": [0.28, 1.3, -0.4, 1.9, 3.6], "r²SCAN+rVV10": [0.14, 1.3, -0.4, 2.0, 3.6], "optB88-vdW": [0.3, 1.33, -0.7, 1.7, 3.4], "RPBE": [0.34, 1.35, -1.0, 1.5, 3.2], "bonds_at_the_saddle": "C–C 2.00 Å", "log10_prefactor": 13.4}, {"step": "N2H4(g) → N2H4*", "times": "7", "rev-vdW-DF2": [-1.74, 0.0, 5.2, 5.1, 5.1], "r²SCAN+rVV10": [-1.91, 0.0, 5.2, 5.1, 5.1], "optB88-vdW": [-1.68, 0.0, 5.2, 5.1, 5.1], "RPBE": [-0.78, 0.0, 5.2, 5.1, 5.1]}, {"step": "CHCHC* → CCHC* + H*", "times": "2", "rev-vdW-DF2": [0.09, 0.65, 7.6, 8.6, 9.3], "r²SCAN+rVV10": [0.06, 0.66, 7.5, 8.5, 9.2], "optB88-vdW": [0.17, 0.73, 6.7, 7.9, 8.7], "RPBE": [0.14, 0.7, 7.0, 8.1, 8.9], "bonds_at_the_saddle": "C–H 1.67 Å", "log10_prefactor": 14.3}, {"step": "CCHC* → CHC* + C*", "times": "3", "rev-vdW-DF2": [-0.33, 0.91, 4.3, 5.9, 7.1], "r²SCAN+rVV10": [-0.47, 0.86, 4.7, 6.3, 7.4], "optB88-vdW": [-0.3, 0.95, 3.9, 5.6, 6.8], "RPBE": [-0.27, 0.96, 3.7, 5.5, 6.7], "bonds_at_the_saddle": "C–C 1.90 Å", "log10_prefactor": 13.9}, {"step": "N2H4* → 2 NH2*", "times": "7", "rev-vdW-DF2": [-1.65, 0.31, 10.5, 11.0, 11.3], "r²SCAN+rVV10": [-1.76, 0.4, 9.5, 10.2, 10.6], "optB88-vdW": [-1.67, 0.26, 11.0, 11.4, 11.7], "RPBE": [-1.59, 0.29, 10.7, 11.1, 11.4], "bonds_at_the_saddle": "N–N 1.89 Å", "log10_prefactor": 13.7}, {"step": "CHC* → CH* + C*", "times": "4", "rev-vdW-DF2": [-0.3, 1.04, 2.1, 3.9, 5.3], "r²SCAN+rVV10": [-0.41, 1.07, 1.8, 3.7, 5.1], "optB88-vdW": [-0.32, 1.03, 2.2, 4.0, 5.4], "RPBE": [-0.26, 1.05, 2.0, 3.9, 5.2], "bonds_at_the_saddle": "C–C 2.12 Å", "log10_prefactor": 13.1}, {"step": "NH2* → NH* + H*", "times": "14", "rev-vdW-DF2": [-0.68, 0.69, 7.2, 8.2, 9.0], "r²SCAN+rVV10": [-0.77, 0.69, 7.2, 8.2, 9.0], "optB88-vdW": [-0.62, 0.75, 6.6, 7.7, 8.5], "RPBE": [-0.55, 0.79, 6.1, 7.3, 8.2], "bonds_at_the_saddle": "N–H 1.36 Å", "log10_prefactor": 14.3}, {"step": "CH* → C* + H*", "times": "4", "rev-vdW-DF2": [0.05, 0.84, 5.2, 6.6, 7.6], "r²SCAN+rVV10": [-0.04, 0.82, 5.4, 6.8, 7.8], "optB88-vdW": [0.11, 0.9, 4.6, 6.1, 7.2], "RPBE": [0.12, 0.9, 4.7, 6.2, 7.2], "bonds_at_the_saddle": "C–H 1.62 Å", "log10_prefactor": 14.1}, {"step": "NH* → H* + N*", "times": "14", "rev-vdW-DF2": [-0.18, 1.07, 3.3, 5.1, 6.3], "r²SCAN+rVV10": [-0.25, 1.1, 3.0, 4.8, 6.1], "optB88-vdW": [-0.13, 1.12, 2.9, 4.7, 6.0], "RPBE": [-0.15, 1.09, 3.2, 5.0, 6.2], "bonds_at_the_saddle": "N–H 1.44 Å", "log10_prefactor": 14.5}, {"step": "C* + N* → CN*", "times": "14", "rev-vdW-DF2": [0.95, 2.32, -10.8, -6.6, -3.6], "r²SCAN+rVV10": [1.06, 2.52, -13.0, -8.4, -5.1], "optB88-vdW": [0.9, 2.32, -10.9, -6.6, -3.6], "RPBE": [0.79, 2.24, -10.0, -5.8, -2.9], "bonds_at_the_saddle": "C–N 1.90 Å", "log10_prefactor": 13.8}, {"step": "CN* + H* → HCN*", "times": "14", "rev-vdW-DF2": [0.1, 0.85, 4.3, 5.9, 7.0], "r²SCAN+rVV10": [0.2, 0.9, 3.7, 5.4, 6.6], "optB88-vdW": [0.11, 0.86, 4.2, 5.8, 6.9], "RPBE": [0.16, 0.84, 4.4, 6.0, 7.1], "bonds_at_the_saddle": "C–H 1.47 Å", "log10_prefactor": 13.4}, {"step": "HCN* → HCN(g)", "times": "14", "rev-vdW-DF2": [2.05, 2.05, -4.6, -0.9, 1.7], "r²SCAN+rVV10": [2.3, 2.3, -7.3, -3.1, -0.2], "optB88-vdW": [1.86, 1.86, -2.7, 0.7, 3.1], "RPBE": [1.21, 1.21, 4.3, 6.4, 8.0], "log10_prefactor": 17.1}, {"step": "2 H* → H2*, with no saddle by assumption", "times": "10", "values": "as above"}, {"step": "H2* → H2(g)", "times": "10", "values": "as above"}]}]}, "competing_reactions": {"fastest_steps_of_each_reactant_and_ligand": {"Ru(EtCp)(dmpd)*": [{"step": "Ru(EtCp)(dmpd)* → Ru(CH3C(CH)CHC(CH2)CH3)(EtCp)* + H*", "values": "as above"}, {"step": "Ru(EtCp)(dmpd)* → Ru(cyclo[C(CHCH3)CHCHCHCH])(dmpd)* + H*", "rev-vdW-DF2": [-2.78, 0.31, 10.2, 10.6, 10.9], "r²SCAN+rVV10": [-3.01, 0.33, 9.9, 10.4, 10.7], "optB88-vdW": [-2.47, 0.43, 8.9, 9.5, 10.0], "RPBE": [-1.11, 0.55, 7.6, 8.4, 9.1], "bonds_at_the_saddle": "C–H 1.43 Å", "log10_prefactor": 13.3}, {"step": "Ru(EtCp)(dmpd)* → Ru(EtCp)* + dmpd*", "note": "Its top isn't a converged saddle, but is held where a learned potential's was.", "rev-vdW-DF2": [-2.82, 0.77, 5.0, 6.3, 7.2], "r²SCAN+rVV10": [-3.05, 0.83, 4.3, 5.8, 6.8], "optB88-vdW": [-2.63, 0.8, 4.6, 6.0, 7.0], "RPBE": [-2.04, 0.89, 3.7, 5.3, 6.3], "log10_prefactor": 13.1}, {"step": "Ru(EtCp)(dmpd)* → Ru(EtCp)(dmpd)(g)", "rev-vdW-DF2": [1.49, 1.49, 1.3, 4.0, 6.0], "r²SCAN+rVV10": [1.93, 1.93, -3.4, 0.2, 2.7], "optB88-vdW": [1.49, 1.49, 1.3, 4.0, 6.0], "RPBE": [-0.62, 0.0, 13.0, 13.1, 13.1], "log10_prefactor": 17.2}], "N2H4*": [{"step": "N2H4* → 2 NH2*", "values": "as above"}, {"step": "N2H4* → NH2NH* + H*", "rev-vdW-DF2": [-0.74, 0.86, 6.3, 7.6, 8.4], "r²SCAN+rVV10": [-0.81, 0.93, 5.6, 7.0, 7.9], "optB88-vdW": [-0.68, 0.9, 5.9, 7.2, 8.2], "RPBE": [-0.61, 0.92, 5.7, 7.1, 8.0], "bonds_at_the_saddle": "N–H 1.53 Å", "log10_prefactor": 15.1}, {"step": "N2H4* → N2H4(g)", "rev-vdW-DF2": [1.74, 1.74, -0.6, 2.4, 4.5], "r²SCAN+rVV10": [1.91, 1.91, -2.5, 0.9, 3.2], "optB88-vdW": [1.68, 1.68, 0.0, 2.9, 5.0], "RPBE": [0.78, 0.78, 9.5, 10.8, 11.7], "log10_prefactor": 17.7}], "dmpd*": [{"step": "dmpd* → CH3C(CH)CHC(CH2)CH3* + H*", "rev-vdW-DF2": [-0.44, 0.32, 10.8, 11.2, 11.5], "r²SCAN+rVV10": [-0.46, 0.3, 11.1, 11.5, 11.7], "optB88-vdW": [-0.41, 0.39, 10.1, 10.6, 11.0], "RPBE": [-0.43, 0.35, 10.5, 11.0, 11.3], "bonds_at_the_saddle": "C–H 1.56 Å", "log10_prefactor": 14.1}], "(EtCp)*": [{"step": "(EtCp)* → cyclo[C(CHCH3)CHCHCHCH]* + H*", "rev-vdW-DF2": [-0.63, 0.17, 12.1, 12.3, 12.4], "r²SCAN+rVV10": [-0.68, 0.17, 12.1, 12.2, 12.4], "optB88-vdW": [-0.57, 0.24, 11.4, 11.7, 11.9], "RPBE": [-0.48, 0.24, 11.3, 11.6, 11.8], "bonds_at_the_saddle": "C–H 1.46 Å", "log10_prefactor": 13.7}]}, "the_precursor_alone": {"about": "One dose and purge of the precursor on the clean face at 400 °C, in rev-vdW-DF2's simulation.", "gases_given_off_less_taken_up_per_nm2": {"H2(g)": 9.0, "Ru(EtCp)(dmpd)(g)": -1.3}, "left_on_each_nm2": {"CCHCHC*": 2.2, "CCHCHC(C)CHC*": 1.1, "CCHC*": 0.38, "CCHCHCCHC*": 0.095}, "one_of_its_routes": "Ru(EtCp)(dmpd)(g) → Ru(s) + CCHCHC(C)CHC* + CCHCHC* + CCHC* + 7 H2(g)", "steps": [{"step": "Ru(EtCp)(dmpd)(g) → Ru(EtCp)(dmpd)*", "values": "as above"}, {"step": "Ru(EtCp)(dmpd)* → Ru(CH3C(CH)CHC(CH2)CH3)(EtCp)* + H*", "values": "as above"}, {"step": "Ru(CH3C(CH)CHC(CH2)CH3)(EtCp)* → Ru(EtCp)* + CH3C(CH)CHC(CH2)CH3*", "values": "as above"}, {"step": "Ru(EtCp)* → Ru(cyclo[C(CHCH3)CHCHCHCH])* + H*", "values": "as above"}, {"step": "Ru(cyclo[C(CHCH3)CHCHCHCH])* → Ru* + cyclo[C(CHCH3)CHCHCHCH]*", "values": "as above"}, {"step": "CH3C(CH)CHC(CH2)CH3* → CH3C(C)CHC(CH2)CH3* + H*", "values": "as above"}, {"step": "CH3C(C)CHC(CH2)CH3* → CH3C(C)CHC(CH)CH3* + H*", "values": "as above"}, {"step": "CH3C(C)CHC(CH)CH3* → CH3C(C)CHC(C)CH3* + H*", "values": "as above"}, {"step": "cyclo[C(CHCH3)CHCHCHCH]* → cyclo[C(CHCH2)CHCHCHCH]* + H*", "values": "as above"}, {"step": "cyclo[C(CHCH2)CHCHCHCH]* → cyclo[C(CHCH)CHCHCHCH]* + H*", "values": "as above"}, {"step": "CH3C(C)CHC(C)CH3* → CH3C(C)CH* + CH3CC*", "values": "as above"}, {"step": "cyclo[C(CHCH)CHCHCHCH]* → cyclo[C(CHC)CHCHCHCH]* + H*", "values": "as above"}, {"step": "cyclo[C(CHC)CHCHCHCH]* → CHCHCHC(CH)CHC*", "values": "as above"}, {"step": "CHCHCHC(CH)CHC* → CCHCHC(CH)CHC* + H*", "values": "as above"}, {"step": "CCHCHC(CH)CHC* → CCHCHC(C)CHC* + H*", "values": "as above"}, {"step": "CH3C(C)CH* → CH3C(C)C* + H*", "values": "as above"}, {"step": "CH3C(C)C* → CH3CC* + C*", "values": "as above"}, {"step": "CH3CC* → CH3C* + C*", "times": "2", "values": "as above"}, {"step": "CH3C* → CH2C* + H*", "times": "2", "values": "as above"}, {"step": "CH2C* → CHC* + H*", "times": "2", "values": "as above"}, {"step": "CHC* + C* → CCHC*", "times": "2", "values": "as above"}, {"step": "CCHC* + H* → CHCHC*", "values": "as above"}, {"step": "CHCHC* + C* → CCHCHC*", "values": "as above"}, {"step": "2 H* → H2*, with no saddle by assumption", "times": "7", "values": "as above"}, {"step": "H2* → H2(g)", "times": "7", "values": "as above"}, {"step": "Ru* → Ru(s)", "values": "as above"}]}, "by_thermodynamics": {"about": "Each reactant's most favourable overall reaction by itself or with the film, whatever its rate, among the calculated solids and this network's gases, by rev-vdW-DF2's free energy at 300 °C.", "Ru(EtCp)(dmpd)": {"reaction": "Ru(EtCp)(dmpd)(g) → Ru(s) + 9 C(s) + 5 CH4(g)", "electronic energy, and free energy at 200, 300 and 400 °C with each gas at 1 bar, in eV": {"rev-vdW-DF2": [-5.27, -7.92, -8.41, -8.88], "r²SCAN+rVV10": [-5.35, -8.01, -8.5, -8.97], "optB88-vdW": [-5.42, -8.07, -8.56, -9.03], "RPBE": [-4.61, -7.27, -7.76, -8.23]}, "agreement": "The functionals agree on the sign at 300 °C, where they differ by up to 0.80 eV, or 10% of its mean size."}, "N2H4": {"reaction": "N2H4(g) → 2 H2(g) + N2(g)", "electronic energy, and free energy at 200, 300 and 400 °C with each gas at 1 bar, in eV": {"rev-vdW-DF2": [-0.21, -1.88, -2.13, -2.38], "r²SCAN+rVV10": [-0.06, -1.73, -1.98, -2.23], "optB88-vdW": [-0.34, -2.0, -2.25, -2.51], "RPBE": [-0.4, -2.07, -2.32, -2.57]}, "agreement": "The functionals agree on the sign at 300 °C, where they differ by up to 0.34 eV, or 16% of its mean size."}}, "decomposition_in_the_gas": {"method": "Single points in Gaussian bases in our DFT code, on PBE0-D3(BJ) structures, for the single steps that a search with the learned potential OrbMol-v2 found likeliest. Saddles have transition-state theory's rates, and bonds that break without one a ceiling, from rejoining at every collision. The rates are for 10 Pa of the vapour in 100 Pa of N2, and are forward ones alone, so less is lost where the products rejoin. Surfaces, chains and routes of several steps aren't counted, and can be far faster. Against 5 measured rates of silanes' and aluminium alkyls' eliminations at high pressure, the rates were off by a mean factor of 18.1 in ωB97M-V, 19.8 in PBE0-D3(BJ) and 86.0 in r²SCAN-D4. As free-energy barriers, in ωB97M-V, 8 differences between them of over 0.2 eV (0.68 on average) were 29% off, and 100% had the right sign. So ωB97M-V missed our pass mark (tenfold, with differences under 50% off and 85% right in sign). No transition metal's rate was checked, nor the slowing at low pressure. These rates aren't in the simulation.", "Ru(EtCp)(dmpd)": {"fastest_at_400_°C": "Ru(EtCp)(dmpd) → Ru(cyclo[C(CH2)CHCHCHCH])(dmpd) + CH3", "log10 of a ceiling on the calculated channels' forward rate per second at 200, 300 and 400 °C": {"ωB97M-V": [-18.6, -11.9, -7.2], "PBE0-D3(BJ)": [-16.9, -10.5, -6.0], "r²SCAN-D4": [-13.4, -7.6, -3.6], "ωB97M(2)": [-18.8, -12.1, -7.4]}}, "N2H4": {"fastest_at_400_°C": "N2H4 → 2 NH2", "doubts": ["The total lacks N2H4 → NHNH + H2, which has no rate but may be faster."], "log10 of a ceiling on the calculated channels' forward rate per second at 200, 300 and 400 °C": {"ωB97M-V": [-16.7, -11.6, -8.0], "PBE0-D3(BJ)": [-16.1, -11.1, -7.6], "r²SCAN-D4": [-13.5, -9.0, -5.9], "ωB97M(2)": [-16.8, -11.7, -8.1], "CCSD(T)": [-15.6, -10.7, -7.3]}}}}, "simulated_growth": {"about": "Simulated every 25 °C. Growth is the metal's atoms a nm² in the last cycle, and counts from 0.15. It's unlimited, as in chemical vapour deposition, if it's over 30 or if a dose of the precursor by itself still deposits over a quarter as much after 200 to 1,900 s of it, on the shared steps, which lack any traps or routes that this cycle's add. That deposit may then still be changing, by tenfold or more. What one reactant deposits otherwise is named at about that share, and etching is a net loss of the metal. Such rates assume an endless supply of gas. Self-limited growth needn't be saturated, since the cycle may clear the residues that stop a reactant by itself. A window is where growth is self-limited, the metal's share of the deposit is within 9 at.% of the film's, the precursor doesn't go on depositing with its residues, and no foreign solid is named. One is named only if it's favoured at the end of every dose (in unlimited growth, of the precursor's), among the elements and the incomplete set of compounds, nearly all binary, that were calculated. The face also has to hold over one atom a nm² of each of its foreign elements, even if only in whole ligands, so a solid may be favoured within a window too. Of several, the one that gains most for each of its atoms is named, though another may be more stable. All four functionals put every checked deposition from a halide, a carbonyl or RuO4 too far uphill, by about half of its enthalpy's mean size, so a lack of growth, or etching, may be false even where they agree.", "doubt": "The precursor's carbon has no sink in the model's main runs, so any that stays shuts the face, and limits the growth by assumption. A lack of deposition by the precursor alone, or a window's upper end, is therefore no sign that it's stable. In the other limit, if its carbon can also become graphite with no barrier, which may be too easy, the precursor alone first goes on depositing at 250 °C in rev-vdW-DF2. Only bare C atoms and chains become graphite, so any other fragments can jam the face, and delay that by over 100 K.", "rev-vdW-DF2": {"outcomes": {"50 to 400 °C": "no growth of Ru, with solid C favoured", "425 to 650 °C": "self-limited growth"}, "°C": [100, 150, 200, 250, 300, 350, 400], "Ru in a cycle": [0, 0, 0, 0, 0, 0, 0.037], "Ru from the precursor alone, with no sink for its carbon": [0, 0, 0, 0, 0, 0, 0], "Ru from the precursor alone, if its residues can form solids, and its carbon graphite, with no barrier": [0, 0, 0, 1.5, 3.6, 25, 530], "C left in broken ligands by its first dose": [20, 20, 20, 19, 19, 19, 19], "at_400_°C_where_the_cycles_give_no_growth": {"left_on_each_nm2": {"N*": 6.7, "CCHCHC*": 1.9, "CCHCHC(C)CHC*": 1.3, "CCHC*": 0.62}, "most_limiting_step": "C* + N* → CN*, in the dose and purge of N2H4. Its barrier on the bare face is 2.32 eV. Made ten times faster both ways, it raises the growth a few cycles later from 0.037 to 1.4, the most of 37 tried that pile up no residue. Over the last 20 of 200 more cycles the mean growth is 1.4 with that haste, and 0.037 without."}}, "r²SCAN+rVV10": {"outcomes": {"50 to 450 °C": "no growth of Ru, with solid C favoured", "475 to 650 °C": "self-limited growth"}, "°C": [100, 150, 200, 250, 300, 350, 400], "Ru in a cycle": [0, 0, 0, 0, 0, 0, 0], "Ru from the precursor alone, with no sink for its carbon": [0, 0, 0, 0, 0, 0, 0], "Ru from the precursor alone, if its residues can form solids, and its carbon graphite, with no barrier": [0, 0, 0, 0, 1.6, 4.0, 42], "C left in broken ligands by its first dose": [21, 20, 20, 20, 19, 19, 19], "at_400_°C_where_the_cycles_give_no_growth": {"left_on_each_nm2": {"N*": 7.5, "CCHCHC*": 2.4, "CCHCHC(C)CHC*": 1.1, "CCHC*": 0.24}, "most_limiting_step": "C* + N* → CN*, in the dose and purge of N2H4. Its barrier on the bare face is 2.52 eV. Made ten times faster both ways, it raises the growth a few cycles later from 0.0025 to 0.041, the most of 35 tried that pile up no residue. Over the last 20 of 200 more cycles the mean growth is 0.041 with that haste, and 0.0025 without."}}, "optB88-vdW": {"outcomes": {"50 to 325 °C": "no growth of Ru, with solid C favoured", "350 to 650 °C": "self-limited growth"}, "°C": [100, 150, 200, 250, 300, 350, 400], "Ru in a cycle": [0, 0, 0, 0, 0, 1.3, 1.3], "Ru from the precursor alone, with no sink for its carbon": [0, 0, 0, 0, 0, 0, 0], "Ru from the precursor alone, if its residues can form solids, and its carbon graphite, with no barrier": [0, 0, 0, 1.2, 3.9, 30, 380], "C left in broken ligands by its first dose": [18, 18, 18, 18, 18, 18, 18], "at_325_°C_where_the_cycles_give_no_growth": {"left_on_each_nm2": {"N*": 7.8, "CCHCHC*": 2.1, "CCHCHC(C)CHC*": 1.3, "CCHCHCCHC*": 0.18}, "most_limiting_step": "C* + N* → CN*, in the dose and purge of N2H4. Its barrier on the bare face is 2.32 eV. Made ten times faster both ways, it raises the growth a few cycles later from 0.00081 to 0.0083, the most of 36 tried that pile up no residue. Over the last 20 of 200 more cycles the mean growth is 1.3 with that haste, and 0.0008 without."}}, "RPBE": {"outcomes": {"50 to 650 °C": "no growth of Ru"}, "°C": [100, 150, 200, 250, 300, 350, 400], "Ru in a cycle": [0, 0, 0, 0, 0, 0, 0], "Ru from the precursor alone, with no sink for its carbon": [0, 0, 0, 0, 0, 0, 0], "Ru from the precursor alone, if its residues can form solids, and its carbon graphite, with no barrier": [0, 0, 0, 0, 0, 0, 0], "C left in broken ligands by its first dose": [0, 0, 0, 0, 0, 0, 0], "at_400_°C_where_the_cycles_give_no_growth": {"left_on_each_nm2": {"N*": 6.0}, "most_limiting_step": "Ru(EtCp)(dmpd)* → Ru(cyclo[C(CHCH3)CHCHCHCH])(dmpd)* + H*, in the dose and purge of Ru(EtCp)(dmpd). Its barrier on the bare face is 0.55 eV. Made ten times faster both ways, it raises the growth a few cycles later from 2.3e-08 to 2.2e-07, the most of 53 tried that pile up no residue. Over the last 20 of 200 more cycles the mean growth is 2.2e-07 with that haste, and 2.3e-08 without."}}, "rev-vdW-DF2, if every adsorbate crowds every other": {"50 to 475 °C": "no growth of Ru, with solid C favoured", "500 to 525 °C": "self-limited growth, with solid C favoured", "550 to 650 °C": "self-limited growth"}}, "one_simulated_cycle": {"about": "Cycle 5 of rev-vdW-DF2's simulation at 425 °C, on each nm². Only the largest amounts are given.", "doses": [{"dose": "Ru(EtCp)(dmpd)", "gases_given_off_less_taken_up": {"H2(g)": 7.7, "HCN(g)": 3.8, "Ru(EtCp)(dmpd)(g)": -1.4, "N2(g)": 0.077}, "left_after_its_purge": {"N*": 5.8, "CCHCHC*": 1.7, "CCHCHC(C)CHC*": 1.4, "CCHC*": 0.64, "CCHCHCCHC*": 0.071}}, {"dose": "N2H4", "gases_given_off_less_taken_up": {"H2(g)": 550, "N2H4(g)": -290, "N2(g)": 260, "NHNH(g)": 22, "HCN(g)": 15}, "left_after_its_purge": {"N*": 6.5, "CN*": 3.3}}]}, "simulated_window_up_to_400_°C": {"rev-vdW-DF2": "none", "r²SCAN+rVV10": "none", "optB88-vdW": "350 to 400 °C", "RPBE": "none", "agreement": "The functionals disagree on whether there is one.", "rev-vdW-DF2, if every adsorbate crowds every other": "none", "what the precursor's own deposition leaves of each window if its carbon can also become graphite with no barrier": {"optB88-vdW": "none"}, "solids_within_a_cycle": "At 425 °C rev-vdW-DF2 favours solid C after Ru(EtCp)(dmpd), by 0.79 eV an atom. The model keeps such atoms on top, for another dose to remove, so a real film may be less pure, or that solid."}}